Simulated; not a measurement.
{"conductor": "CoAl (CsCl type)", "space_group": "Pm-3m (221)", "shape": "a free-standing (100) film with both faces ending in Al", "atoms_in_the_bare_cut's_repeat": "Al2Co", "nominal_thickness_nm_at_PBEsol's_lattice": 0.42, "series": ["The (100) films of CoAl (CsCl type) with both faces ending in Al"], "about": "The ballistic conductance counts the channels that are open along the current, with the atoms at rest. It's the most that this perfect periodic structure could pass, with ideal contacts, and isn't a resistivity: a real line conducts far less once it's longer than a mean free path, and roughness can scatter its surface's states most.", "method": "Plane-wave PAW DFT in VASP, in PBEsol, r²SCAN and RPBE, at 450 eV, with the datasets Al and Co, about 15 Å of vacuum and no dipole correction. The structure is PBEsol's, and in r²SCAN and RPBE it's scaled evenly to that method's own bulk volume, without being relaxed again. The self-consistent run, which gives the work function, has a Gaussian smearing of 0.06 eV, and k-points that span 60 Å or more. In its fixed potential we took the bands and their slopes at 1561 k-points in PBEsol, on a mesh that is 4 times as fine near the Fermi level. Our own script then continued each level linearly across its cell of that mesh, found the chemical potential at 300 K, and averaged the number of open channels over the electrons' energies. The bulk's values are calculated likewise, along the same direction. The nominal thickness is that of a layer that holds the conductor's atoms at the bulk's mean volume for an atom. The excess energy is at 0 K, over as much of the bulk crystal as its atoms make, with the rest as Al metal. That is a lower bound, as the conductor may form a richer compound before it can stand beside that element. 1 fΩ m² is 10⁻¹⁵ Ω m², and one quantum is 77.5 µS.", "structure_found_by": "It's a flat cut through the crystal. It keeps PBEsol's bulk lattice along its plane, in the shortest repeat. PBEsol relaxed all its atoms, both as cut and from a shaken start with no symmetry. The shaken one ended no lower, to within 4 meV, so PBEsol then relaxed the other. Longer repeats and other packings weren't searched, so it needn't be the lowest form, and a real film might reconstruct or break up. PBEsol's relaxation has 0.1 eV of smearing, and k-points that span 40 Å or more. With those it also tried a start with parallel moments. The cell is 0.034 eV lower with moments, so it was relaxed again with them, and the other methods start from those. Each method's final run also started from larger moments, whose state is taken, with no further relaxation, if it's over 3 meV lower. Another magnetic order may be lower still.", "tests": "Our sums gave free electrons' exact conductance within 1% in one, two and three dimensions, but they can miscount at a node or a small gap, usually upwards, unless the mesh there is very fine. Several metals' bulk conductances are within about 1% of those that a second code, our DFT code, gave by another method, and CoSi's and CuAl2's within 3%. A finer mesh moved most tested bulks' by at most about 1%. In seven films, of Cu, Ru, Mo, NiAl, MoP, CoSi and NbAs, a cutoff of 600 eV, 5 Å more vacuum, denser k-points or a finer mesh for the bands moved r²SCAN's conductance by at most 1.1%, its excess energy by 0.4% and its work function by 0.03 eV (0.7%). ", "lab_check": "The conductance hasn't been checked against measurements. The work functions missed our check, on 24 clean faces of ten elements, in films of 1.5 nm or more, against Derry, Kern and Worth's recommended values (as arXiv:1902.07811 quotes them). On average r²SCAN's were 0.28 eV (5.9%) off, PBEsol's 0.20 eV (4.2%) and RPBE's 0.41 eV (8.7%), mostly too low, where our mark was 5%. Their changes between faces were 38 to 43% off, against a mark of 35%, though about 89% had the right sign.", "results": {"PBEsol": {"ballistic_conductance_along": {"[010]": {"in_quanta_of_2e2_over_h_per_nm_of_width": 5.3, "per_area_of_the_cross_section_per_fOhm_m2": 0.969, "the_bulk's_per_fOhm_m2": 0.486, "over_the_bulk's": 1.99, "quanta_with_the_chemical_potential_shifted_by_eV": {"-0.2": 5.23, "-0.1": 5.07, "+0.1": 5.97, "+0.2": 6.93}, "percent_in_the_up_spin": 60, "conductivity_over_the_bulk's_if_all_states_had_one_lifetime": 2.06}, "[011]": {"in_quanta_of_2e2_over_h_per_nm_of_width": 4.76, "per_area_of_the_cross_section_per_fOhm_m2": 0.871, "the_bulk's_per_fOhm_m2": 0.436, "over_the_bulk's": 2.0, "quanta_with_the_chemical_potential_shifted_by_eV": {"-0.2": 4.74, "-0.1": 4.53, "+0.1": 5.45, "+0.2": 6.36}, "percent_in_the_up_spin": 64, "conductivity_over_the_bulk's_if_all_states_had_one_lifetime": 2.06}}, "density_of_states_at_the_chemical_potential_per_eV_and_atom_of_the_conductor": 0.561, "the_bulk's_density_of_states": 0.343, "work_function_eV": 4.02, "excess_energy_eV_per_atom": 0.474, "excess_energy_per_nominal_surface_J_m2": 1.43, "moments_in_the_atoms'_spheres_muB": {"least": 0.01, "most": 0.5, "sum": 0.52}}, "r²SCAN": {"lengths_scaled_by": 0.9994, "ballistic_conductance_along": {"[010]": {"in_quanta_of_2e2_over_h_per_nm_of_width": 5.37, "per_area_of_the_cross_section_per_fOhm_m2": 0.983, "the_bulk's_per_fOhm_m2": 0.416, "over_the_bulk's": 2.36, "quanta_with_the_chemical_potential_shifted_by_eV": {"-0.2": 5.17, "-0.1": 5.31, "+0.1": 5.43, "+0.2": 5.82}, "percent_in_the_up_spin": 85, "conductivity_over_the_bulk's_if_all_states_had_one_lifetime": 3.72}, "[011]": {"in_quanta_of_2e2_over_h_per_nm_of_width": 5.05, "per_area_of_the_cross_section_per_fOhm_m2": 0.924, "the_bulk's_per_fOhm_m2": 0.379, "over_the_bulk's": 2.44, "quanta_with_the_chemical_potential_shifted_by_eV": {"-0.2": 4.93, "-0.1": 5.04, "+0.1": 5.12, "+0.2": 5.52}, "percent_in_the_up_spin": 87, "conductivity_over_the_bulk's_if_all_states_had_one_lifetime": 3.72}}, "density_of_states_at_the_chemical_potential_per_eV_and_atom_of_the_conductor": 0.33, "the_bulk's_density_of_states": 0.299, "work_function_eV": 3.69, "excess_energy_eV_per_atom": 0.433, "excess_energy_per_nominal_surface_J_m2": 1.31, "moments_in_the_atoms'_spheres_muB": {"least": 0.04, "most": 0.98, "sum": 1.06}}, "RPBE": {"lengths_scaled_by": 1.0172, "ballistic_conductance_along": {"[010]": {"in_quanta_of_2e2_over_h_per_nm_of_width": 5.59, "per_area_of_the_cross_section_per_fOhm_m2": 1.01, "the_bulk's_per_fOhm_m2": 0.467, "over_the_bulk's": 2.15, "quanta_with_the_chemical_potential_shifted_by_eV": {"-0.2": 4.72, "-0.1": 4.97, "+0.1": 6.08, "+0.2": 6.59}, "percent_in_the_up_spin": 66, "conductivity_over_the_bulk's_if_all_states_had_one_lifetime": 2.33}, "[011]": {"in_quanta_of_2e2_over_h_per_nm_of_width": 5.14, "per_area_of_the_cross_section_per_fOhm_m2": 0.924, "the_bulk's_per_fOhm_m2": 0.419, "over_the_bulk's": 2.21, "quanta_with_the_chemical_potential_shifted_by_eV": {"-0.2": 4.27, "-0.1": 4.52, "+0.1": 5.57, "+0.2": 6.01}, "percent_in_the_up_spin": 69, "conductivity_over_the_bulk's_if_all_states_had_one_lifetime": 2.33}}, "density_of_states_at_the_chemical_potential_per_eV_and_atom_of_the_conductor": 0.669, "the_bulk's_density_of_states": 0.374, "work_function_eV": 3.83, "excess_energy_eV_per_atom": 0.407, "excess_energy_per_nominal_surface_J_m2": 1.19, "moments_in_the_atoms'_spheres_muB": {"least": 0.02, "most": 0.64, "sum": 0.68}}}, "agreement_on_the_conductance_per_area": {"[010]": {"range_across_methods_as_percent_of_their_mean": 4, "it_is": "above the bulk's in every method"}, "[011]": {"range_across_methods_as_percent_of_their_mean": 6, "it_is": "above the bulk's in every method"}}, "inside_the_film": {"about": "In PBEsol. The shares of the conductance along [010] weigh each state by its projections on the atoms' spheres, which favour d orbitals.", "layers": 3, "spacings_of_the_top_layers_in_the_bulk_and_here_A": [[1.412, 1.391], [1.412, 1.391]], "percent_of_the_conductance_by_layer_from_the_top": [["Al", 10.7], ["Co", 78.5], ["Al", 10.7]]}, "structure_in_PBEsol": {"repeat_A": [[2.8232, 0.0, 0.0], [0.0, 2.8232, 0.0]], "currents'_directions": {"[010]": [1.0, 0.0, 0.0], "[011]": [0.707, 0.707, 0.0]}, "atoms_A": [["Al", 1.412, 1.412, 7.509], ["Co", 2.823, 2.823, 8.9], ["Al", 1.412, 1.412, 10.291]], "their_moments_muB": [0.01, 0.55, 0.01]}, "run_times": ["PBEsol relaxation of a bulk crystal, in VASP, 3 runs (1 to 2 atoms): 5 to 7 s each on 16 vCPUs (AMD EPYC).", "PBEsol bands of a bulk crystal, in VASP (2 atoms): 82 s on 16 vCPUs (AMD EPYC).", "r²SCAN relaxation of a bulk crystal, in VASP, 4 runs (1 to 2 atoms): 12 to 30 s each on 16 vCPUs (AMD EPYC).", "r²SCAN bands of a bulk crystal, in VASP (2 atoms): 194 s on 16 vCPUs (AMD EPYC).", "RPBE relaxation of a bulk crystal, in VASP, 4 runs (1 to 2 atoms): 6 to 12 s each on 16 vCPUs (AMD EPYC).", "RPBE bands of a bulk crystal, in VASP (2 atoms): 70 s on 16 vCPUs (AMD EPYC).", "PBEsol relaxation of a film, in VASP, 4 runs (3 atoms): 18 to 58 s each on 16 vCPUs (AMD EPYC, Intel Xeon).", "PBEsol single point of a film, in VASP, 2 runs (3 atoms): 27 to 60 s each on 16 vCPUs (AMD EPYC, Intel Xeon).", "PBEsol bands of a film, in VASP (3 atoms): 561 s on 16 vCPUs (AMD EPYC).", "PBEsol single point of a bulk crystal, in VASP, 2 runs (1 to 2 atoms): 5 to 12 s each on 16 vCPUs (AMD EPYC).", "r²SCAN bands of a film, in VASP (3 atoms): 1,245 s on 16 vCPUs (AMD EPYC).", "r²SCAN single point of a film, in VASP (3 atoms): 134 s on 16 vCPUs (AMD EPYC).", "r²SCAN single point of a bulk crystal, in VASP, 2 runs (1 to 2 atoms): 20 to 33 s each on 16 vCPUs (AMD EPYC).", "RPBE bands of a film, in VASP (3 atoms): 498 s on 16 vCPUs (AMD EPYC).", "RPBE single point of a film, in VASP (3 atoms): 36 s on 16 vCPUs (AMD EPYC).", "RPBE single point of a bulk crystal, in VASP, 2 runs (1 to 2 atoms): 24 to 37 s each on 16 vCPUs (AMD EPYC)."]}